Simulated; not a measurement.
{"formula": "CrRu3", "space_group": "Pmm2", "property": "plasma frequency and Fermi velocity", "method": {"name": "r²SCAN", "program": "The DFT code and BoltzTraP2 26.3.1", "known_error": "In our tests on 28 metals, its plasma frequencies missed the measured ones by 13% in the median and were mostly too high, most of all in the magnets Fe and FeSn, at 1.7 and 2.6 times the measured."}, "notes": ["BoltzTraP2 interpolated the bands from 828 irreducible k-points. The sums over the Fermi surface are at 300 K, without spin–orbit coupling. The plasma frequency is Drude's, unscreened. All electrons are taken to have one mean free path λ, which isn't calculated. Correlations that make electrons heavier are left out.", "These are the figures of the magnetic order that is given, and can change much with that order.", "The remaining notes are on the crystal's structure and ground state.", "r²SCAN puts the magnetic metals Cr, Fe and Co too low in energy beside many of their compounds, so one that has been made can seem unstable, most of all where that element is among its competing phases.", "r²SCAN can give a metal moments that are too large, or that the real one lacks, and can choose the wrong order."], "caution": "The crystal's structure or ground state is in some doubt; see the notes after the results.", "structure": {"cell": {"a": 2.71, "b": 4.258, "c": 4.625}, "sites": [["Cr", "1a", 0, 0, 0], ["Ru", "1b", 0, 0.5, 0.3343], ["Ru", "1c", 0.5, 0, 0.4985], ["Ru", "1d", 0.5, 0.5, 0.8483]], "relaxed_in": "r²SCAN", "starting_structure": "a calculated one from the Alexandria database"}, "values": {"plasma_frequency_eV": 4.62, "rms_fermi_velocity_1e5_m_per_s": 3.48, "resistivity_times_mean_free_path_1e-16_ohm_m2": 8.91, "lowest_plasma_frequency_eV": 3.62, "highest_plasma_frequency_eV": 5.15, "resistivity_times_mean_free_path_along_best_axis_1e-16_ohm_m2": 7.46, "resistivity_times_mean_free_path_along_worst_axis_1e-16_ohm_m2": 11.9}, "ground_state": {"method": "r²SCAN", "program": "dft", "energy_above_hull_meV_per_atom": 47, "magnetic_order": "antiferromagnetic"}, "notes_on_the_results": {"notes": ["The plasma frequency is 5.15 eV along a, 4.93 along c and 3.62 along b, with a root mean square of 4.62. On their own k-mesh, these sums have 0.90 states per eV and atom at the Fermi level.", "The resistivity times λ is 7.46 × 10⁻¹⁶ Ω m² along a, 8.41 along c and 11.9 along b, with a harmonic mean of 8.91.", "The remaining notes are on the crystal's structure and ground state.", "Another structure of this formula, one built by analogy with a form of MnRu₃, in space group P6_3/mmc, lies 6 meV per atom below the crystal."]}, "run_times": {"this_property": ["r²SCAN single point with band energies, 6 runs (8 atoms, 864 k-points, spin-polarised): from 30 s (bands at 125 k-points) to 66 s (bands at 414 k-points) on 16 vCPUs (Intel Xeon), summing to 5.1 min.", "BoltzTraP2, band interpolation and Boltzmann transport, 3 runs (8 atoms, 16 bands): from 7 s (125 irreducible k-points) to 12 s (828 irreducible k-points) on 4 vCPUs (AMD EPYC), summing to 29 s.", "Together these used 83 vCPU-minutes."]}}